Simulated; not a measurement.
{"formula": "C6H18Mn2O16", "space_group": "P-1", "property": "magnetocrystalline anisotropy and orbital moments", "method": {"name": "r²SCAN with spin–orbit coupling, in the projected form, by second variation", "program": "dft", "known_error": "On insulators with first-row d³ or high-spin d⁵ ions in our tests, it missed the measured anisotropy by up to 0.35 meV per magnetic atom. On eight of those in the DFT code, second variation missed by up to 0.13 meV, which was half of that crystal's measured value, and gave the wrong sign for one with a tiny anisotropy. r²SCAN has no unique form for spins that can tilt. On 60 random magnets with small cells, in the DFT code but with older PAW data and coarser k-meshes, the spin–orbit part in its multicollinear form, which we trust less, differed from the projected form's by a median of 21%, and had the other sign for 6. In the projected form, second variation came within 10% of self-consistent runs for 56 of the 58 of those that had both."}, "notes": ["These values belong to the calculated collinear order, which may well not be the real one, and another order would have others.", "The anisotropy is for 0 K, and includes the dipolar energy.", "The remaining notes are on the crystal's structure and ground state.", "In our tests on oxides of divalent Mn or Ni, the gap in r²SCAN with a U was mostly too narrow, by up to 1.8 eV.", "r²SCAN+U+rVV10 can choose the wrong magnetic order, or give one to a crystal that really has none."], "caution": "Some of these results are doubtful; see the notes after them.", "values": {"anisotropy_constant_MJ_per_m3": 0.0023, "anisotropy_energy_meV_per_magnetic_atom": 0.0025, "easy_axis": "[1 0.35 0.61]", "hard_axis": "[0.18 1 −0.37]", "direction_is_clear_of_the_known_error": false, "spin_magnetisation_T": 0.32}, "structure": {"cell": {"a": 6.147, "b": 7.907, "c": 8.022, "alpha": 108.86, "beta": 96.23, "gamma": 96.41}, "sites": [["Mn", "2i", 0.1946, 0.2394, 0.3018], ["H", "2i", 0.0529, 0.0575, 0.6806], ["H", "2i", 0.0153, 0.4087, 0.6224], ["H", "2i", 0.1575, 0.8725, 0.2562], ["H", "2i", 0.1776, 0.7438, 0.9143], ["H", "2i", 0.2049, 0.9393, 0.9029], ["H", "2i", 0.2214, 0.3166, 0.652], ["H", "2i", 0.3526, 0.7662, 0.6823], ["H", "2i", 0.3828, 0.6544, 0.4882], ["H", "2i", 0.4383, 0.5558, 0.8368], ["C", "2i", 0.2658, 0.5521, 0.1459], ["C", "2i", 0.3386, 0.2558, 0.9462], ["C", "2i", 0.4432, 0.452, 0.055], ["O", "2i", 0.1069, 0.9808, 0.3315], ["O", "2i", 0.1516, 0.3767, 0.5745], ["O", "2i", 0.1597, 0.8091, 0.8291], ["O", "2i", 0.1877, 0.6671, 0.0921], ["O", "2i", 0.207, 0.5103, 0.2773], ["O", "2i", 0.2805, 0.1548, 0.0341], ["O", "2i", 0.3149, 0.2035, 0.7802], ["O", "2i", 0.4618, 0.741, 0.6001]], "relaxed_in": "r²SCAN+U+rVV10 (U = 1.7 eV on Mn)", "starting_structure": "a measured one from the Crystallography Open Database"}, "ground_state": {"method": "r²SCAN+U+rVV10", "program": "dft", "energy_above_hull_meV_per_atom": 49, "magnetic_order": "ferromagnetic", "kind_of_order_is_decided_in_this_method": false}, "notes_on_the_results": {"notes": ["Spin–orbit coupling is added to the collinear state by second variation. In r²SCAN the spin moments within atomic spheres are Mn 4.25 μB. This calculation leaves out the U, so its moments and gap differ from the ground state's. Without spin–orbit coupling, and on a rough k-mesh, the gap is about 3.1 eV.", "The easiest direction comes out as [1 0.35 0.61]. Spins along [−0.90 0.70 1] cost 0.0025 meV per magnetic atom more, and along [0.18 1 −0.37], the hardest, 0.0147. The barrier between the first two is K = 0.0023 MJ/m³. K is less than semilocal functionals usually miss by in an insulator, so which direction is easier isn't settled.", "In meV per magnetic atom, the energy along [−0.90 0.70 1] less that along [1 0.35 0.61] is made of +0.0001 from spin–orbit coupling in second variation and +0.0024 from the dipolar fields between the atoms (without a sample's shape). Half the change in each element's spin–orbit energy is Mn +0.0021, H +0.0000, C −0.0002, O −0.0015. That splits what two elements cause together equally between them, and would add up to the first part if second order were exact.", "Orbital moments projected on orthogonalised (Löwdin) atomic orbitals are all under 0.002 μB.", "The anisotropy field 2|K|/M would be 0.0176 T and the hardness 0.17, but no field, magnetic hardness or energy product is given as a value, since K's sign isn't settled.", "The elements' parts nearly cancel, so second variation may be far off a self-consistent result.", "The dipolar part is summed over the spin density of the run without spin–orbit coupling. It leaves out each atom's field on itself, taking an atom to be all the points that lie nearest to it. With touching spheres as the atoms, it would be +0.0010 meV per magnetic atom, in place of +0.0024.", "In its projected form, r²SCAN sees the spin density only along the direction that is being tested, so a tilt of the spins away from that direction has no exchange field.", "The finest k-mesh has 288 points, with a smearing of 0.05 eV. The directions are compared by their free energies at that smearing. The PAW data and the cutoff, of 594 eV, are the defaults of the DFT code.", "The remaining notes are on the crystal's structure and ground state.", "The magnetic order is undecided, since the lowest states are too close to rank with confidence.", "The gap depends on the order: in r²SCAN+U+rVV10 and on the same k-points, another state, with opposed spins and no net moment, has a gap that is 0.06 eV wider."]}, "run_times": {"this_property": ["r²SCAN single point (42 atoms, 36 k-points, spin-polarised): 1.9 min on 4 vCPUs (Intel Xeon).", "NumPy and SciPy, dipolar sum over the spin density: 1.7 min on 4 vCPUs (Intel Xeon).", "r²SCAN single point with force-theorem magnetic anisotropy, continued from the converged state (42 atoms, 36 k-points, 288-point k-mesh for the non-self-consistent bands, spin-polarised): 18 min on 4 vCPUs (Intel Xeon).", "Together these used 86 vCPU-minutes."]}}